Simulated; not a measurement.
{"formula": "Ca2YSe3", "space_group": "Immm", "property": "plasma frequency and Fermi velocity", "method": {"name": "r²SCAN+rVV10", "program": "The DFT code and BoltzTraP2 26.3.1", "known_error": "In our tests on 28 metals, its plasma frequencies missed the measured ones by 13% in the median and were mostly too high, most of all in the magnets Fe and FeSn, at 1.7 and 2.6 times the measured."}, "notes": ["BoltzTraP2 interpolated the bands from 249 irreducible k-points. The sums over the Fermi surface are at 300 K, without spin–orbit coupling. The plasma frequency is Drude's, unscreened. All electrons are taken to have one mean free path λ, which isn't calculated. Correlations that make electrons heavier are left out."], "caution": "The crystal's structure or ground state is in some doubt; see the notes after the results.", "values": {"plasma_frequency_eV": 3.72, "rms_fermi_velocity_1e5_m_per_s": 6.65, "resistivity_times_mean_free_path_1e-16_ohm_m2": 24.5, "lowest_plasma_frequency_eV": 3.46, "highest_plasma_frequency_eV": 3.91, "resistivity_times_mean_free_path_along_best_axis_1e-16_ohm_m2": 23.1, "resistivity_times_mean_free_path_along_worst_axis_1e-16_ohm_m2": 27.3}, "structure": {"cell": {"a": 4.108, "b": 5.821, "c": 12.414}, "sites": [["Ca", "4i", 0, 0, 0.3321], ["Y", "2a", 0, 0, 0], ["Se", "2d", 0.5, 0, 0.5], ["Se", "4j", 0.5, 0, 0.1639]], "relaxed_in": "r²SCAN+rVV10", "starting_structure": "a calculated one from the Alexandria database"}, "ground_state": {"method": "r²SCAN+rVV10", "program": "dft", "energy_above_hull_meV_per_atom": 20, "magnetic_order": "none"}, "notes_on_the_results": {"notes": ["The plasma frequency is 3.91 eV along b, 3.77 along a and 3.46 along c, with a root mean square of 3.72. On their own k-mesh, these sums have 0.30 states per eV and atom at the Fermi level.", "The resistivity times λ is 23.1 × 10⁻¹⁶ Ω m² along a, 23.5 along b and 27.3 along c, with a harmonic mean of 24.5.", "The remaining notes are on the crystal's structure and ground state.", "Another structure of this formula, one from OQMD in space group P-3m1, lies 10 meV per atom below the crystal."]}, "run_times": {"this_property": ["r²SCAN+rVV10 single point with band energies (6 atoms, 320 k-points, bands at 93 k-points): 15 s on 4 vCPUs (AMD EPYC).", "r²SCAN+rVV10 single point with band energies, 2 runs (6 atoms, 320 k-points): 10 s (bands at 320 k-points) and 11 s (bands at 249 k-points) on 16 vCPUs (AMD EPYC).", "BoltzTraP2, band interpolation and Boltzmann transport, 2 runs (6 atoms, 3 bands): 4 s (93 irreducible k-points) and 7 s (249 irreducible k-points) on 4 vCPUs (AMD EPYC).", "Together these used 7.3 vCPU-minutes."]}}